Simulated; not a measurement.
{"formula": "MnO2", "space_group": "Pbcn", "property": "refractive index and optical absorption", "method": {"name": "r²SCAN+U by independent particles, moved to HSE06's gap, without excitons, local fields, phonons or spin–orbit coupling", "program": "dft", "known_error": "We have no test on magnets, and in our tests on 54 other crystals with direct gaps over 1.2 eV, it missed the refractive index measured below the gap by 3% on average."}, "notes": ["In a magnet one shift for all transitions is crude, and those within an ion's own shell, which colour many such crystals, are missing.", "The onsets share the error of HSE06's gap. In our tests on 44 magnetic insulators of 3d metals, HSE06 missed the measured gap, mostly an edge of absorption, by 0.7 eV on average, and was usually too wide.", "Coordinates of k are in the reciprocal axes of the conventional cell.", "The remaining notes are on the crystal's structure and ground state.", "In our tests on oxides, the gap in r²SCAN with a U missed measured ones by 0.5 eV on average, and was about as often too wide as too narrow.", "r²SCAN+U can choose the wrong magnetic order, or give one to a crystal that really has none."], "caution": "The crystal's structure or ground state is in some doubt; see the notes after the results.", "values": {"refractive_index_at_long_wavelengths": 2.82, "electronic_permittivity": 7.98, "refractive_index_at_589_nm": 3.14, "refractive_index_at_589_nm_by_polarisation": {"along a": 3.1, "along b": 3.18, "along c": 3.13}, "birefringence_at_long_wavelengths": 0.064, "birefringence_at_589_nm": 0.081, "abbe_number": null, "onset_of_direct_absorption_at_1_per_μm_eV": 2.66, "onset_above_band_gap_eV": 0.35, "onset_of_direct_absorption_at_10_per_μm_eV": 2.8, "direct_absorption_at_589_nm_per_μm": 0, "efficiency_of_an_ideal_solar_cell_0.5_μm_thick_by_direct_absorption_percent": 8.5}, "measured": ["Measured on MnO2 (pyrolusite, P42/mnm): refractive index 2.4 (at 589 nm).", "Measured on MnO2 (phase not stated): refractive index 2.4.", "Measured on MnO2 (phase not stated): refractive index 2.25 (at 589 nm)."], "structure": {"cell": {"a": 4.285, "b": 5.309, "c": 4.81}, "sites": [["Mn", "4c", 0, 0.1419, 0.25], ["O", "8d", 0.2336, 0.114, 0.5791]], "relaxed_in": "r²SCAN+U (U = 1.7 eV on Mn)", "starting_structure": "a calculated one from the Open Quantum Materials Database"}, "ground_state": {"method": "r²SCAN+U", "program": "dft", "energy_above_hull_meV_per_atom": 18, "magnetic_order": "antiferromagnetic"}, "notes_on_the_results": {"notes": ["Every transition is moved up by 1.08 eV, which makes the least direct gap 2.50 eV, as in HSE06. The band gap in HSE06 is 2.31 eV, and without phonons nothing is absorbed between the two.", "The transition across r²SCAN+U's least direct gap, at the zone-boundary point k = (0.5, 0.5, 0), is forbidden or nearly so: its Kane energy 2|p|²/m is under 0.01 eV. The first transition at that point whose mean Kane energy is 1 eV or more lies 1.61 eV higher.", "The polarisations' onsets lie close together: their spread, from where one reaches 1 per μm to where all do, is 0.07 eV.", "Up to 9 eV, the mean ε₂, smoothed by 0.1 eV, has peaks of 7.4 at 3.1 eV and 12 at 4.6 eV.", "The mean index rises by 0.4139 from 656 to 486 nm, for an Abbe number of 5.2, which doesn't count, since the crystal absorbs at or near those wavelengths.", "Sunlight (AM1.5G) offers 8.9 mA/cm² above the band gap of 2.31 eV, of which a film 500 nm thick on a mirror, with no reflection at its front, absorbs 4.7 by direct transitions. With only the radiative loss of a perfect absorber with that gap, a film's efficiency would be 8.5%.", "The remaining notes are on the crystal's structure and ground state.", "The crystal lies 18 meV per atom above another structure of this formula, a measured one (COD 1514234) in space group P4_2/mnm."]}, "run_times": {"this_property": ["HSE06 single point with band energies (12 atoms, 64 k-points, bands at 5 k-points, spin-polarised): 27 s on 16 vCPUs (AMD EPYC).", "r²SCAN+U single point with independent-particle optics (12 atoms, 360 k-points, 180-point k-mesh for the optics, 103 bands, k·p interpolation between the k-points, spin-polarised): 35 s on 16 vCPUs (AMD EPYC).", "r²SCAN+U single point with independent-particle optics (12 atoms, 360 k-points, 1 k-point for the optics, 35 empty bands, spin-polarised): 34 s on 16 vCPUs (Intel Xeon).", "Together these used 26 vCPU-minutes."]}}